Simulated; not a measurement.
{"formula": "Cs2OsF6", "space_group": "I4/mmm", "property": "Bader charges", "method": {"name": "r²SCAN, with Bader's analysis of the density", "program": "our DFT code", "known_error": "In our tests on over 100 crystals, our DFT code's and VASP's mean charges of an element differed by 0.01 e in the median, and by about 0.3 e at most, in perchlorates, where our DFT code's match a calculation with all the electrons."}, "notes": ["A Bader charge is not an oxidation state: in a salt it's usually smaller, and in an alloy it also counts how the atoms share the space.", "Our own script averages the atoms' charges, and gives any maximum of the density on a bond between two like atoms of a non-metal or metalloid to those atoms.", "The values leave out spin–orbit coupling.", "The remaining notes are on the crystal's structure and ground state.", "With spin–orbit coupling a gap in r²SCAN is usually too narrow, so it needn't be nearer the real one than the gap without.", "The magnetic orders were compared without spin–orbit coupling, which is strong on Os, and can change which is lowest.", "r²SCAN can choose the wrong magnetic order, or give one to a crystal that really has none."], "caution": "The crystal's structure or ground state is in some doubt; see the notes after the results.", "structure": {"cell": {"a": 6.538, "c": 8.697}, "sites": [["Cs", "4d", 0, 0.5, 0.25], ["Os", "2a", 0, 0, 0], ["F", "4e", 0, 0, 0.2197], ["F", "8h", 0.2136, 0.2136, 0]], "relaxed_in": "r²SCAN", "starting_structure": "a calculated one from the Alexandria database"}, "values": {"mean_charges_e": {"Cs": 0.94, "Os": 2.29, "F": -0.7}, "mean_basin_volumes_Å3": {"Cs": 34.9, "Os": 11.7, "F": 16.1}}, "ground_state": {"method": "r²SCAN", "program": "our DFT code", "energy_above_hull_meV_per_atom": 7, "magnetic_order": "antiferromagnetic", "kind_of_order_is_decided_in_this_method": false}, "notes_on_the_results": {"notes": ["The basins leave out 4% of the cell, where the density is under 0.001 electrons per bohr³.", "The remaining notes are on the crystal's structure and ground state.", "The crystal's relaxation began in space group Fm-3m with 9 atoms in the primitive cell, and didn't keep that symmetry.", "The crystal lies 7 meV per atom above another structure of this formula, one built by analogy with a form of Cs₂ReF₆, in space group P-3m1.", "The magnetic order is undecided, since the lowest states are too close to rank with confidence.", "Without a U, the gap in r²SCAN of a compound with moments on an open d shell can be several times too narrow.", "By the formula's charges, its Os has four 5d electrons, and in an octahedron spin–orbit coupling usually leaves such an ion with no moment (J = 0). So the real crystal may well have no moments on Os, and no order of them. In our tests K₂OsBr₆ and Ba₂YIrO₆ kept their moments even with the coupling, though both are really non-magnetic (Warzanowski et al., doi:10.1103/PhysRevB.108.125120, 2023; and Hammerath et al., arXiv:1707.06027, 2017)."]}, "run_times": {"this_property": ["Our DFT code, r²SCAN single point with Bader charges (18 atoms, 96 k-points, spin-polarised): 44 s on 4 vCPUs (Intel Xeon)."]}}